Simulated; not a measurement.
{"formula": "RbAlF4", "space_group": "P4/mbm", "property": "surface energy and band edges", "of": {"face": "(0 0 1)", "termination": "half a plane of Rb, with F at 1.38 Å beneath it as cut"}, "method": {"name": "r²SCAN on a slab, with HSE06 for the band edges that are marked so", "program": "dft", "known_error": "In our tests on ten faces, ionisation energies were on average 0.4 eV off in HSE06 and 0.8 in r²SCAN, and up to 1.1 and 1.7 too low (MgO), and seven faces' affinities 0.3 and 0.4 eV off on average, and up to 0.9 and 1.2; the surface energy is untested."}, "notes": ["The cut leaves half of one plane on each side, and a face that ends in a whole plane can have very different values.", "The cut breaks 30.6 Rb–F (2.91 Å) bonds per nm², for the two new faces together.", "The slab is bare and stoichiometric. A learned potential (PET-OMat) chose its cut and starting positions, from which r²SCAN relaxed it, with its middle held. A reconstruction may have been missed.", "The remaining notes are on the crystal's structure and ground state.", "The gap of a halide in r²SCAN is typically 25 to 35% too narrow, by our tests."], "caution": "Some of these results are doubtful; see the notes after them.", "values": {"surface_energy_J_per_m2": 0.33, "ionisation_energy_eV": 6.26, "electron_affinity_eV": -1.93, "ionisation_energy_hse06_eV": 7.38, "electron_affinity_hse06_eV": -2.15, "tensile_surface_stress_averaged_over_directions_N_per_m": -0.6, "outer_atoms_move_out_from_slab_middle_A": {"Rb": -0.57}}, "structure": {"cell": {"a": 5.112, "c": 6.287}, "sites": [["Rb", "2c", 0, 0.5, 0.5], ["Al", "2a", 0, 0, 0], ["F", "4e", 0, 0, 0.2804], ["F", "4g", 0.2054, 0.7054, 0]], "relaxed_in": "r²SCAN", "starting_structure": "a measured one from the Crystallography Open Database", "slab": {"atoms": 36, "thickness_A": 18.9, "surface_cell": {"a": 5.11, "b": 5.11, "gamma": 90.0}}}, "ground_state": {"method": "r²SCAN", "program": "dft", "energy_above_hull_meV_per_atom": 0, "magnetic_order": "none"}, "notes_on_the_results": {"notes": ["The slab's lowest empty level lies 2.0 eV below the crystal's conduction band. It isn't counted as a state of the face, since it is bound by under 0.7 eV, if at all, and so probably spreads into the vacuum.", "The gap is wider than any in our tests, so the band edges may be off by more than in those."]}, "run_times": {"this_property": ["The learned potential PET-OMat, first guess at the structure, which DFT may not use (12 atoms): 9 s on 4 vCPUs (AMD EPYC).", "The learned potential PET-OMat, screening and relaxations of candidate slabs, 3 runs (at most 128 atoms): from 1.7 min (1 face) to 12 min (12 faces) on 16 vCPUs (AMD EPYC), summing to 19 min.", "r²SCAN relaxation in a fixed cell, 6 runs (cell with vacuum): from 8 s (24 atoms, 16 k-points, 5 steps) to 47 s (36 atoms, 8 k-points, 8 steps) on 16 vCPUs, summing to 2.0 min.", "r²SCAN single point, 10 runs: from 3 s (12 atoms, 4×4×4 k-mesh) to 24 s (36 atoms, 16 k-points, cell with vacuum) on 4 vCPUs (AMD EPYC), summing to 1.8 min.", "r²SCAN single point, 2 runs (12 k-points, cell with vacuum): 8 s (36 atoms) and 28 s (60 atoms) on 16 vCPUs.", "r²SCAN single point with band energies, 3 runs (cell with vacuum): from 27 s (36 atoms, 16 k-points, bands at 17 k-points) to 44 s (60 atoms, 12 k-points, bands at 22 k-points) on 16 vCPUs, summing to 1.9 min.", "r²SCAN single point with band energies, 2 runs (12 atoms, bands at 1 k-point): 3 s (32 k-points) and 3 s (54 k-points) on 4 vCPUs (AMD EPYC).", "HSE06 single point (12 atoms, 32 k-points): 7 s on 16 vCPUs (Intel Xeon).", "HSE06 single point, 3 runs (cell with vacuum): from 15 s (24 atoms, 6 k-points) to 33 s (36 atoms, 6 k-points) on 16 vCPUs, summing to 73 s.", "Together these used 6.7 vCPU-hours.", "These runs were for 3 cuts of its faces together."]}}